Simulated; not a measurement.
{"formula": "BaZnTiSe4", "space_group": "P4/nbm", "property": "Seebeck coefficient against doping and temperature", "of": {"carriers": "electrons"}, "method": {"name": "Boltzmann equation at a constant relaxation time, on r²SCAN's bands with spin–orbit coupling and without rVV10", "program": "The DFT code and BoltzTraP2 26.3.1", "known_error": "In our only tests with gaps over 1 eV in r²SCAN, on three oxides and TiCoSb, whose gaps reach 2.2 eV, it fell short of all 14 measured coefficients, typically by a third. Our checks add no k-points between the lines that a note describes, so a value can occasionally be off by several times what they show, above all where many bands cross near an edge, as in a supercell."}, "notes": ["Each mass is that of one parabolic band with as many electrons and the same conductivity or Seebeck coefficient.", "The values without an axis are for grains of all orientations side by side.", "While one sign of carrier conducts, the coefficient depends on how the relaxation time changes with energy, and not on its length. The second set of values has scattering in proportion to the density of states, which in doped crystals missed measurements by more, nearly always falling short, and sometimes had the wrong sign.", "Doping only moves the Fermi level in the static crystal's bands, which is crude at 10²¹ per cm³. Phonon drag and polarons are left out, and whether the crystal can be so doped or so heated isn't calculated.", "The remaining notes are on the crystal's structure and ground state.", "The gap in r²SCAN+rVV10 is typically 20 to 30% too narrow, by our tests."], "caution": "Some of these results are doubtful; see the notes after them.", "structure": {"origin_choice": 2, "cell": {"a": 8.209, "c": 6.042}, "sites": [["Ba", "2a", 0.25, 0.25, 0], ["Zn", "2d", 0.75, 0.25, 0.5], ["Ti", "2c", 0.75, 0.25, 0], ["Se", "8m", 0.0866, 0.9134, 0.2422]], "relaxed_in": "r²SCAN+rVV10", "starting_structure": "a calculated one, made by putting other elements into a structure from the Materials Project or the Crystallography Open Database and relaxing it with the learned potential PET-OMat"}, "values": {"net_doping_per_cm3": [1e+18, 1e+19, 1e+20, 1e+21], "seebeck_coefficient_microvolt_per_K": {"300 K": [-565, -370, -199, -104], "600 K": [-718, -520, -328, -163], "900 K": [-779, -581, -384, -197]}, "seebeck_coefficient_with_scattering_by_density_of_states_microvolt_per_K": {"300 K": [-477, -280, -99, -25], "600 K": [-599, -402, -211, -80], "900 K": [-680, -482, -288, -124]}, "seebeck_coefficient_by_axis_microvolt_per_K": {"a": {"300 K": [-550, -354, -181, -85], "600 K": [-695, -497, -306, -149], "900 K": [-766, -567, -372, -190]}, "c": {"300 K": [-576, -381, -211, -113], "600 K": [-730, -532, -340, -170], "900 K": [-785, -587, -390, -200]}}, "conductivity_over_relaxation_time_1e18_per_ohm_m_s": {"300 K": [0.019, 0.18, 1.7, 12], "600 K": [0.013, 0.13, 1.3, 11], "900 K": [0.011, 0.11, 1.1, 9.8]}, "conductivity_over_relaxation_time_by_axis_1e18_per_ohm_m_s": {"a": {"300 K": [0.012, 0.11, 1.0, 5.9], "600 K": [0.007, 0.07, 0.67, 5.1], "900 K": [0.0052, 0.052, 0.51, 4.4]}, "c": {"300 K": [0.032, 0.32, 3.0, 25], "600 K": [0.026, 0.26, 2.5, 23], "900 K": [0.022, 0.22, 2.2, 21]}}, "undoped_seebeck_coefficient_microvolt_per_K": {"900 K": 279}, "undoped_seebeck_coefficient_with_scattering_by_density_of_states_microvolt_per_K": {"900 K": 559}, "undoped_seebeck_coefficient_by_axis_microvolt_per_K": {"a": {"900 K": 606}, "c": {"900 K": -13}}, "undoped_conductivity_over_relaxation_time_1e18_per_ohm_m_s": {"900 K": 4.2e-05}, "undoped_conductivity_over_relaxation_time_by_axis_1e18_per_ohm_m_s": {"a": {"900 K": 3e-05}, "c": {"900 K": 6.7e-05}}, "undoped_carriers_of_each_sign_per_cm3": {"900 K": 1500000000000000.0}, "fermi_level_above_the_conduction_band_bottom_eV": {"300 K": [-0.1, -0.04, 0.03, 0.14], "600 K": [-0.28, -0.16, -0.04, 0.11], "900 K": [-0.5, -0.32, -0.14, 0.06]}, "conductivity_mass_in_electron_masses": {"300 K": [1.5, 1.5, 1.7, 2.3], "600 K": [2.1, 2.1, 2.2, 2.5], "900 K": [2.6, 2.6, 2.6, 2.9]}, "seebeck_mass_in_electron_masses": {"300 K": [1.7, 1.8, 2.1, 3.8], "600 K": [2.8, 2.9, 3.0, 3.5], "900 K": [3.0, 3.0, 3.1, 3.1]}, "highest_power_factor_over_relaxation_time_1e10_W_per_m_K2_s": {"300 K": 13, "600 K": 30, "900 K": 38}, "doping_at_that_power_factor_per_cm3": {"300 K": 1e+21, "600 K": 1e+21, "900 K": 1e+21}, "seebeck_coefficient_at_that_power_factor_microvolt_per_K": {"300 K": -104, "600 K": -163, "900 K": -197}, "gap_of_these_bands_eV": 1.97}, "ground_state": {"method": "r²SCAN+rVV10", "program": "dft", "energy_above_hull_meV_per_atom": 47, "magnetic_order": "none"}, "notes_on_the_results": {"notes": ["The bands have a gap of 1.97 eV, against a gap of 1.98 eV without spin–orbit coupling.", "Within 0.3 eV of their bottom, the conduction bands have minima at Γ (one valley), at Γ (one valley, 0.11 eV higher), at X (2 valleys, 0.12 eV higher) and at a point near k = (0.25, 0.25, 0) (4 valleys, 0.18 eV higher). Here k is in the reciprocal axes of the conventional cell. Valleys with a barrier of under 15 meV between them count as one. Where two bands cross, the interpolation can make the crossing look like a valley.", "The sums count the calculated bands' states within 1.2 eV of the band edges, with BoltzTraP2's limit on the Fermi function's argument (fd._FD_XMAX) set to 60. For the second set, our script finds the mean squared velocity at each energy in bins of 0.005 meV, on up to eight randomly shifted k-meshes.", "BoltzTraP2 interpolated the bands from 201 k-points that symmetry leaves distinct, and misses further points near the edges by about 2 meV. The crystal's lattice planes lie up to 8.2 Å apart, so each k-point near a band edge was put on a line of 16 across the zone, at right angles to those planes. As a check, the sums were repeated with lines of half as many, with other random shifts. That changes the given tables of Seebeck coefficients and conductivities by 5% or less, with a coefficient's size taken as at least 86 μV/K and at most 500.", "The undoped values hang on the gap, and the coefficient above all on the assumption that electrons and holes have the same relaxation time. At 900 K they hold only for a perfect crystal, since a real one's defects can outnumber so few carriers. At 300 and 600 K so few carriers cross the gap that they aren't given.", "The highest power factor is sought among the dopings of 10¹⁷ to 10²¹ per cm³ that give the coefficient the carriers' own sign, and leave the Fermi level within 0.5 eV of the gap. At 300, 600 and 900 K it is still rising at one of those limits."]}, "run_times": {"this_property": ["r²SCAN single point, 2 runs (14 atoms): 11 s (24 k-points) and 19 s (96 k-points) on 4 vCPUs (AMD EPYC).", "r²SCAN single point with band energies (14 atoms, 24 k-points, bands at 59 k-points): 21 s on 16 vCPUs (AMD EPYC).", "r²SCAN single point with band energies (14 atoms, 24 k-points, bands at 28 k-points): 27 s on 4 vCPUs (AMD EPYC).", "r²SCAN+SOC single point with band energies, 3 runs (14 atoms, 24 k-points): from 9 s (bands at 8 k-points) to 2.1 min (bands at 70 k-points) on 16 vCPUs, summing to 2.8 min.", "r²SCAN+SOC single point with band energies (14 atoms, 24 k-points, bands at 151 k-points): 3.0 min on 16 vCPUs (Intel Xeon).", "BoltzTraP2, band interpolation and Boltzmann transport, 2 runs (14 atoms, 20 bands): 20 s (99 irreducible k-points) and 21 s (201 irreducible k-points) on 4 vCPUs (AMD EPYC).", "BoltzTraP2, band interpolation and search for valleys (14 atoms, 20 bands, 56 irreducible k-points): 2 s on 4 vCPUs (AMD EPYC).", "Together these used 1.7 vCPU-hours."]}}